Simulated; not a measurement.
{"formula": "NH4OsCl6", "space_group": "P-1", "property": "electric field gradients and quadrupole couplings", "method": {"name": "r²SCAN+rVV10", "program": "dft", "known_error": "These runs use the DFT code's usual PAW data, as the ground state did."}, "notes": ["The gradients are for atoms at rest. Vzz is the tensor's principal value of largest size. A coupling is the size of eQVzz/h, for the isotope's tabulated quadrupole moment Q (Stone, IAEA, INDC(NDS)-0833, 2021). A site's number counts its element's sites in the structure's order.", "Spin–orbit coupling is left out, which can move the gradients at and beside Os. In our tests it moved some heavy elements' by next to nothing, and Bi's in Bi₂Se₃ by over half.", "The gradients are those of the magnetic state, whose order, uneven filling of the orbitals or slight distortion can give a site a gradient or an asymmetry that the structure's symmetry forbids. Where it makes a site's atoms differ, the largest is given. An NQR line leaves out the hyperfine field of that order, which would split it.", "Our tests had no ²H, and no ¹⁴N in a molecule. Where water or a CH₃, NH₃ or NH₄ group turns, a measured coupling is an average, and can be far smaller.", "The gradient at Os depends on how its open d shell is filled, which spin–orbit coupling, left out here, can change. In our tests on four salts of Fe with nearly degenerate d orbitals, the splittings were mostly 1.6 to 3 times too large.", "The remaining notes are on the crystal's structure and ground state.", "Without a U, the gap in r²SCAN+rVV10 of a compound with moments on an open d shell can be several times too narrow.", "With spin–orbit coupling a gap in r²SCAN+rVV10 is usually too narrow, so it needn't be nearer the real one than the gap without.", "The magnetic orders were compared without spin–orbit coupling, which is strong on Os, and can change which is lowest.", "r²SCAN+rVV10 can choose the wrong magnetic order, or give one to a crystal that really has none."], "caution": "The crystal's structure or ground state is in some doubt; see the notes after the results.", "values": {"sites": {"N": {"Vzz_1e21_V_per_m2": 0.139, "asymmetry": 0.15, "isotope": "14N", "quadrupole_coupling_size_MHz": 0.069, "highest_NQR_line_MHz": 0.054}, "H1": {"Vzz_1e21_V_per_m2": 2.9, "asymmetry": 0.01, "isotope": "2H", "quadrupole_coupling_size_MHz": 0.2, "highest_NQR_line_MHz": 0.15}, "H2": {"Vzz_1e21_V_per_m2": 2.88, "asymmetry": 0.01, "isotope": "2H", "quadrupole_coupling_size_MHz": 0.199, "highest_NQR_line_MHz": 0.149}, "H3": {"Vzz_1e21_V_per_m2": 2.9, "asymmetry": 0.0, "isotope": "2H", "quadrupole_coupling_size_MHz": 0.2, "highest_NQR_line_MHz": 0.15}, "H4": {"Vzz_1e21_V_per_m2": 2.99, "asymmetry": 0.0, "isotope": "2H", "quadrupole_coupling_size_MHz": 0.206, "highest_NQR_line_MHz": 0.155}, "Os1": {"Vzz_1e21_V_per_m2": -5.24, "asymmetry": 0.34, "Vzz_axis": "towards a neighbouring Cl", "isotope": "189Os", "quadrupole_coupling_size_MHz": 109, "highest_NQR_line_MHz": 55.5}, "Os2": {"Vzz_1e21_V_per_m2": -2.62, "asymmetry": 0.12, "Vzz_axis": "at 15° to its shortest bond (to Cl)", "isotope": "189Os", "quadrupole_coupling_size_MHz": 54.5, "highest_NQR_line_MHz": 27.3}, "Cl1": {"Vzz_1e21_V_per_m2": 18.1, "asymmetry": 0.11, "isotope": "35Cl", "quadrupole_coupling_size_MHz": 35.7, "highest_NQR_line_MHz": 17.9}, "Cl2": {"Vzz_1e21_V_per_m2": 18.6, "asymmetry": 0.12, "isotope": "35Cl", "quadrupole_coupling_size_MHz": 36.7, "highest_NQR_line_MHz": 18.4}, "Cl3": {"Vzz_1e21_V_per_m2": 17.6, "asymmetry": 0.04, "isotope": "35Cl", "quadrupole_coupling_size_MHz": 34.8, "highest_NQR_line_MHz": 17.4}, "Cl4": {"Vzz_1e21_V_per_m2": 18.9, "asymmetry": 0.12, "isotope": "35Cl", "quadrupole_coupling_size_MHz": 37.4, "highest_NQR_line_MHz": 18.7}, "Cl5": {"Vzz_1e21_V_per_m2": 18.7, "asymmetry": 0.16, "isotope": "35Cl", "quadrupole_coupling_size_MHz": 37.0, "highest_NQR_line_MHz": 18.6}, "Cl6": {"Vzz_1e21_V_per_m2": 18.8, "asymmetry": 0.05, "isotope": "35Cl", "quadrupole_coupling_size_MHz": 37.0, "highest_NQR_line_MHz": 18.5}}}, "structure": {"cell": {"a": 6.059, "b": 6.523, "c": 11.725, "alpha": 79.16, "beta": 88.99, "gamma": 63.13}, "sites": [["N", "2i", 0.0936, 0.5036, 0.7439], ["H", "2i", 0.0389, 0.582, 0.6577], ["H", "2i", 0.0432, 0.5306, 0.2176], ["H", "2i", 0.125, 0.6148, 0.7852], ["H", "2i", 0.2535, 0.3495, 0.7488], ["Os", "1a", 0, 0, 0], ["Os", "1f", 0.5, 0, 0.5], ["Cl", "2i", 0.089, 0.2008, 0.5364], ["Cl", "2i", 0.2055, 0.9109, 0.8344], ["Cl", "2i", 0.2132, 0.2026, 0.029], ["Cl", "2i", 0.309, 0.659, 0.1106], ["Cl", "2i", 0.3768, 0.931, 0.3318], ["Cl", "2i", 0.482, 0.3448, 0.396]], "relaxed_in": "r²SCAN+rVV10", "starting_structure": "a guess, made by putting other elements into another crystal's structure, and relaxing or resizing it with learned potentials"}, "ground_state": {"method": "r²SCAN+rVV10", "program": "dft", "energy_above_hull_meV_per_atom": 0, "magnetic_order": "antiferromagnetic"}, "notes_on_the_results": {"notes": ["By Löwdin's projections in the DFT code, Os1's d orbitals hold 6.15 electrons, and dxy + dx²−y² − (dxz + dyz)/2 − dz² is −0.01, with z along the axis of Vzz; Os2's d orbitals hold 6.15 electrons, and dxy + dx²−y² − (dxz + dyz)/2 − dz² is −0.03, with z along the axis of Vzz. These counts move charge from anions to cations, so they compare only between sites with like neighbours, and to about 0.03 electron. A positive imbalance makes Vzz more positive, but uneven p orbitals, which aren't counted, often outweigh it.", "We haven't compared a gradient at Os1 and Os2 with measurement, so the known error doesn't cover it.", "The remaining notes are on the crystal's structure and ground state.", "The crystal's relaxation began in space group C2/c with 24 atoms in the primitive cell, and didn't keep that symmetry.", "The ground state's band edges weren't searched for again with spin–orbit coupling, so its gap with that may be too wide."]}, "run_times": {"this_property": ["r²SCAN+rVV10 single point with electric field gradients (48 atoms, 64 k-points, spin-polarised): 73 s on 16 vCPUs (Intel Xeon).", "r²SCAN+rVV10 single point (48 atoms, 64 k-points, spin-polarised): 82 s on 16 vCPUs (AMD EPYC).", "Together these used 41 vCPU-minutes."]}}